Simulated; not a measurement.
{"formula": "CsHgScBr6", "space_group": "P312", "property": "Bader charges", "method": {"name": "r²SCAN+rVV10, with Bader's analysis of the density", "program": "our DFT code", "known_error": "In our tests on over 100 crystals, our DFT code's and VASP's mean charges of an element differed by 0.01 e in the median, and by about 0.3 e at most, in perchlorates, where our DFT code's match a calculation with all the electrons."}, "notes": ["A Bader charge is not an oxidation state: in a salt it's usually smaller, and in an alloy it also counts how the atoms share the space.", "Our own script averages the atoms' charges, and gives any maximum of the density on a bond between two like atoms of a non-metal or metalloid to those atoms.", "The values leave out spin–orbit coupling.", "The remaining notes are on the crystal's structure and ground state.", "The gap of a halide in r²SCAN+rVV10 is typically 25 to 35% too narrow, by our tests."], "structure": {"cell": {"a": 7.048, "c": 8.013}, "sites": [["Cs", "1a", 0, 0, 0], ["Hg", "1d", "1/3", "2/3", 0.5], ["Sc", "1f", "2/3", "1/3", 0.5], ["Br", "6l", 0.377, 0.0168, 0.304]], "relaxed_in": "r²SCAN+rVV10", "starting_structure": "a calculated one from the Alexandria database"}, "values": {"mean_charges_e": {"Cs": 0.88, "Hg": 0.8, "Sc": 1.94, "Br": -0.6}, "mean_basin_volumes_Å3": {"Cs": 39.7, "Hg": 21.0, "Sc": 10.4, "Br": 39.4}}, "ground_state": {"method": "r²SCAN+rVV10", "program": "our DFT code", "energy_above_hull_meV_per_atom": 71, "magnetic_order": "none"}, "notes_on_the_results": {"notes": ["The basins leave out 11% of the cell, where the density is under 0.001 electrons per bohr³."]}, "run_times": {"this_property": ["Our DFT code, r²SCAN+rVV10 single point with Bader charges (9 atoms, 150 k-points): 36 s on 4 vCPUs (Intel Xeon)."]}}